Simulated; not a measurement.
{"formula": "BaCu2Se2", "space_group": "P-3m1", "property": "orbital make-up of the electronic states", "method": {"name": "r²SCAN, with Löwdin's projections of the states", "program": "our DFT code", "known_error": "In our tests on 61 crystals, our DFT code and VASP agreed within 0.05 eV on a centre and 1 point on a share nine times in ten, but another choice of orbitals often changes a share by 10 to 60% of itself, and typically moves a centre by 0.1 eV, or by 0.3 for an early metal's d and 0.7 for a metal's p."}, "notes": ["Our DFT code projects the states on free atoms' orbitals, made orthogonal by Löwdin's method, and our own script averages over energy, so counts and shares are approximate.", "A shell's centre is the mean energy of the middle 80% of its filled states, over all its element's atoms, and its marks are the means around their 10% and 90% points. Its count includes its share of the bonds, so a formally empty shell has one too.", "Energies are from the valence-band top, and states are counted down to −12 eV, or −17 for Ba 5p and Se 4p. A shell may have gaps between its marks, so its centre is a mean and needn't be a level. Weight in a distant band can pull a mark far out, and the centre too.", "The shares of the highest filled and the lowest empty state are means over any states that are degenerate with them. Those within 0.3 eV can differ, since a flatter band nearby can outweigh that state.", "The rest of the states lies in shells that aren't named, such as most elements' outer s, or in no orbital, as between the atoms. At the lowest empty state it is so large that the named shells are a poor description. Most metals' empty p shells aren't projected on, so their neighbours' counts and shares take in part of that weight.", "The empty d shell of Ba is projected on for the shares, and not for the counts.", "The d shell of Ba is wide enough to take in part of the neighbours' states, so its weight in the filled states can be too high.", "These states are calculated without spin–orbit coupling, which would split Ba 5p and Se 4p.", "The remaining notes are on the crystal's structure and ground state.", "r²SCAN puts Cu's and Ag's filled d levels too high, so such a compound's gap is typically 0.6 to 1.1 eV too narrow, and can close."], "structure": {"cell": {"a": 4.228, "c": 7.335}, "sites": [["Ba", "1a", 0, 0, 0], ["Cu", "2d", "1/3", "2/3", 0.3715], ["Se", "2d", "1/3", "2/3", 0.7135]], "relaxed_in": "r²SCAN", "starting_structure": "a calculated one from the Alexandria database"}, "values": {"filled_shells": {"Ba 5p": {"electrons_per_atom": 6.0, "centre_eV": -13.53, "lower_mark_eV": -14.6, "upper_mark_eV": -12.5}, "Cu 3d": {"electrons_per_atom": 9.8, "centre_eV": -2.01, "lower_mark_eV": -3.5, "upper_mark_eV": -1.0}, "Se 4p": {"electrons_per_atom": 5.2, "centre_eV": -3.63, "lower_mark_eV": -5.3, "upper_mark_eV": -0.9}}, "shares_within_0.3_eV_of_the_valence_band_top_percent": {"Cu 3d": 47, "Se 4p": 46, "Ba 5d": 4, "the rest": 3}, "shares_within_0.3_eV_of_the_conduction_band_bottom_percent": {"Ba 5d": 63, "Se 4p": 8, "Cu 3d": 6, "the rest": 22}, "shares_of_the_highest_filled_state_percent": {"Se 4p": 53, "Cu 3d": 45, "the rest": 2}, "shares_of_the_lowest_empty_state_percent": {"Ba 5d": 12, "Cu 3d": 1, "the rest": 86}}, "ground_state": {"method": "r²SCAN", "program": "our DFT code", "energy_above_hull_meV_per_atom": 88, "magnetic_order": "none"}, "notes_on_the_results": {"notes": ["The highest energy at which Ba 5p holds most of the states is −12.31 eV, and the next band begins 6.65 eV above that.", "The remaining notes are on the crystal's structure and ground state.", "Another structure of this formula, a measured one (COD 1521194) in space group Pnma, lies 87 meV per atom below the crystal."]}, "run_times": {"this_property": ["Our DFT code, r²SCAN single point with density of states, 2 runs (5 atoms, 256 k-points, 1,800-point k-mesh for the density of states): 33 s each on 4 vCPUs (Intel Xeon).", "Of these, the runs added for the analysis of the shells (methods run: r²SCAN) used 2.2 vCPU-minutes.", "Of these, the runs added for the analysis of the band edges (methods run: r²SCAN) used 2.2 vCPU-minutes.", "A calculation may also rest on runs that weren't added for it."]}}